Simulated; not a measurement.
{"formula": "Mg14MnVO16", "space_group": "P4/mmm", "property": "altermagnetism and spin splitting", "method": {"name": "r²SCAN+U (U = 1.7 eV on Mn and 1 eV on V)", "program": "dft", "known_error": "Its classing of a given order agreed with a second analysis for all 137 antiferromagnets in our tests, so it is as sure as the calculated order and structure."}, "notes": ["In the calculated order, spins are opposed in all of the Mn–Mn pairs at 4.23 Å and in all of the V–V pairs at 4.23 Å. The real crystal's pattern can be another.", "The remaining notes are on the crystal's structure and ground state.", "In our tests on oxides, the gap in r²SCAN with a U missed measured ones by 0.5 eV on average, and was about as often too wide as too narrow.", "r²SCAN+U can choose the wrong magnetic order, or give one to a crystal that really has none."], "caution": "The crystal's structure or ground state is in some doubt; see the notes after the results.", "values": {"is_altermagnet": false, "largest_spin_moment_within_a_sphere_μB": 4.15}, "structure": {"cell": {"a": 8.465, "c": 4.233}, "sites": [["Mg", "2e", 0, 0.5, 0.5], ["Mg", "4k", 0.2506, 0.2506, 0.5], ["Mg", "4l", 0.2521, 0, 0], ["Mg", "4n", 0.2492, 0.5, 0], ["Mn", "1b", 0, 0, 0.5], ["V", "1d", 0.5, 0.5, 0.5], ["O", "1a", 0, 0, 0], ["O", "1c", 0.5, 0.5, 0], ["O", "2f", 0, 0.5, 0], ["O", "4j", 0.25, 0.25, 0], ["O", "4m", 0.2568, 0, 0.5], ["O", "4o", 0.2462, 0.5, 0.5]], "relaxed_in": "r²SCAN+U (U = 1.7 eV on Mn and 1 eV on V)", "starting_structure": "a calculated one from the Materials Project"}, "ground_state": {"method": "r²SCAN+U", "program": "dft", "energy_above_hull_meV_per_atom": 20, "magnetic_order": "antiferromagnetic"}, "notes_on_the_results": {"notes": ["It isn't an altermagnet, since a translation takes one spin's atoms to the other's, which makes the two spins' bands the same at every k-point. None of the orders that were searched is one.", "The remaining notes are on the crystal's structure and ground state.", "The lowest calculated mixture of competing phases rests on the fitted energy of Mn, with which that metal's compounds are usually off by 0.1 eV for each of its atoms, and seldom by over 0.3. Alloys and other metal-rich compounds of Mn are left out in r²SCAN+U, and one of them might lower the mixture."]}}